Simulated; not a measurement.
{"formula": "AsTeSe4", "space_group": "C2/m", "property": "one free layer's structure and bands, and the energy to peel it off the crystal", "method": {"name": "r²SCAN+rVV10", "program": "dft", "known_error": "In our tests its exfoliation energies lay within the wide scatter of measurements for three crystals and 35% under the one measurement for a fourth, and of gapless layers only graphene has been compared, whose work function it put 0.3 eV too low."}, "notes": ["The layer's values leave out spin–orbit coupling.", "The shortest contact between the crystal's layers is Se–Se.", "The layer was relaxed with about 14 Å of vacuum between its images, keeping its symmetry, and wasn't tested for distortions or unstable vibrations. Its cell is converged to about 0.3% by its stress, with any steps made between relaxations in fixed cells.", "The space group and the ground state are the bulk crystal's, as are the sizes of the errors in the later notes, though their warnings about the method hold for the layer too."], "structure": {"free_layer": {"layer_group_in_its_standard_setting": "p2/m11", "cell": {"a": 3.735, "b": 6.477, "gamma": 90.0}, "columns": ["element", "x", "y", "height_Å"], "atoms": [["As", 0.0, 0.0, 0.0], ["Te", 0.5, 0.5, 0.0], ["Se", 0.0, 0.6811, -1.666], ["Se", 0.5, 0.1531, -1.61], ["Se", 0.5, 0.8469, 1.61], ["Se", 0.0, 0.3189, 1.666]], "relaxed_in": "r²SCAN+rVV10"}, "bulk_crystal": {"cell": {"a": 12.502, "b": 3.756, "c": 6.497, "beta": 99.77}, "sites": [["As", "2a", 0, 0, 0], ["Te", "2d", 0, 0.5, 0.5], ["Se", "4i", 0.1355, 0, 0.3635], ["Se", "4i", 0.369, 0, 0.1107]], "relaxed_in": "r²SCAN+rVV10", "starting_structure": "a calculated one from the Alexandria database"}}, "values": {"exfoliation_energy_meV_per_Å2": 22.2, "exfoliation_energy_meV_per_atom": 90, "layer_band_gap_eV": 0.0, "layer_states_at_fermi_level_per_eV_per_atom": 0.39, "layer_work_function_eV": 5.56, "layer_magnetic_order": "none", "layer_thickness_between_outermost_nuclei_Å": 3.33, "layer_strain_when_freed_percent": {"least": -0.6, "greatest": -0.3}, "layer_spacing_in_the_crystal_Å": 6.16, "shortest_contact_between_layers_Å": 3.58}, "ground_state": {"method": "r²SCAN+rVV10", "program": "dft", "energy_above_hull_meV_per_atom": 70, "magnetic_order": "none"}, "run_times": {"this_property": ["r²SCAN+rVV10 single point, 7 runs (6 atoms, 1,485 k-points): 21 to 35 s each on 16 vCPUs (AMD EPYC), summing to 3.5 min.", "r²SCAN+rVV10 single point, 2 runs (6 atoms, 135 k-points, cell with vacuum): 21 to 22 s each on 4 vCPUs (AMD EPYC).", "r²SCAN+rVV10 relaxation in a fixed cell, 4 runs (6 atoms, 135 k-points, cell with vacuum, 4 steps): 11 to 13 s each on 16 vCPUs (AMD EPYC), summing to 49 s.", "r²SCAN+rVV10 single point with band energies (6 atoms, 135 k-points, bands at 176 k-points, cell with vacuum): 18 s on 16 vCPUs (AMD EPYC).", "Together these used 76 vCPU-minutes."]}}